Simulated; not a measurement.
{"formula": "Ti2AlB6", "space_group": "P6/mmm", "property": "Bader charges", "method": {"name": "r²SCAN, with Bader's analysis of the density", "program": "our DFT code", "known_error": "In our tests on over 100 crystals, our DFT code's and VASP's mean charges of an element differed by 0.01 e in the median, and by about 0.3 e at most, in perchlorates, where our DFT code's match a calculation with all the electrons."}, "notes": ["Sites are numbered by element in the order of the structure's list, and are given only where an element's atoms differ by 0.05 e or more.", "A Bader charge is not an oxidation state: in a salt it's usually smaller, and in an alloy it also counts how the atoms share the space.", "Our own script averages the atoms' charges, and gives any maximum of the density on a bond between two like atoms of a non-metal or metalloid to those atoms.", "Electrons between the atoms, as in an electride, count as an atom's unless the density has a maximum there."], "caution": "The crystal's structure or ground state is in some doubt; see the notes after the results.", "values": {"mean_charges_e": {"Ti": 1.53, "Al": 2.37, "B": -0.9}, "charges_of_unlike_sites_e": {"B1": -0.81, "B2": -0.95}, "mean_basin_volumes_Å3": {"Ti": 8.4, "Al": 4.1, "B": 9.3}}, "structure": {"cell": {"a": 3.004, "c": 9.802}, "sites": [["Ti", "2e", 0, 0, 0.3381], ["Al", "1a", 0, 0, 0], ["B", "2d", "1/3", "2/3", 0.5], ["B", "4h", "1/3", "2/3", 0.1655]], "relaxed_in": "r²SCAN", "starting_structure": "a calculated one, made by putting other elements into a structure from the Materials Project or the Crystallography Open Database and relaxing it with the learned potential PET-OMat"}, "ground_state": {"method": "r²SCAN", "program": "our DFT code", "energy_above_hull_meV_per_atom": 41, "magnetic_order": "none"}, "notes_on_the_results": {"notes": ["The remaining notes are on the crystal's structure and ground state.", "Another structure of this formula, one from Alexandria in space group P6/mmm too but with its atoms arranged differently, lies 5 meV per atom below the crystal."]}, "run_times": {"this_property": ["Our DFT code, r²SCAN single point with Bader charges (9 atoms, 1,280 k-points): 14 s on 4 vCPUs (AMD EPYC)."]}}